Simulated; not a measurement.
{"formula": "GeAsSe", "space_group": "Pnna", "property": "point defect", "of": {"defect": "S on Se's site"}, "method": {"name": "r²SCAN+rVV10 supercell at one k-point, searched from several starting structures in PBEsol, corrected for its size, and set against HSE06's band edges, with the energies of the states that are stable or nearly so from a larger supercell of 96 atoms", "program": "VASP 6.6.1, with our DFT code for the band edges and the permittivity, and pydefect 0.10.1 for the correction", "known_error": "This sort of defect wasn't checked systematically, but donors' levels deeper than 0.1 eV were 0.4 eV from measured ones on average, and anion vacancies' 0.6 eV; formation energies were 0.5 eV off for Schottky and Frenkel pairs, nearly all in halides, and a like calculation of neutral oxygen vacancies was 0.8 eV off; those tests had no larger supercell."}, "notes": ["Charges from +2 to −2 were calculated, in a supercell of 48 atoms whose images lie 10.2 Å apart. There, at one mean-value k-point, away from Γ, VASP relaxed 20 defect structures with PBEsol, and then, with r²SCAN+rVV10, the best at each charge that the defect held. A relaxation stops, often at its first step in the second functional, once it is predicted to gain under 4 meV more in the first or 8 meV in the second, and that gain is counted. One that runs out of steps may have up to 50 meV left. The size correction (after Kumagai and Oba) uses a static permittivity of 7.4 to 12.9 by axis.", "An electron that might trap itself beside it wasn't sought. Only the nearest neighbours are listed, so longer bonds may be left out.", "The remaining notes are on the crystal's structure and ground state.", "The gap in r²SCAN+rVV10 is typically 20 to 30% too narrow, by our tests."], "caution": "Some of these results are doubtful; see the notes after them.", "values": {"host_band_gap_eV": 2.27, "stable_charges": [0], "further_charges_may_be_stable": true, "transition_levels": [], "formation_energy_with_fermi_level_at_valence_band_top_eV": {"0": 0.0}, "formation_energy_with_fermi_level_in_mid_gap_eV": 0.0, "growth_for_these_energies": {"favours_the_defect": "most", "chemical_potentials_from_elements_at_0_K_eV": {"S": -0.44, "Se": -0.29}, "in_equilibrium_with": ["solid GeAsS (structure by analogy)"]}}, "structure": {"cell": {"a": 5.085, "b": 10.188, "c": 11.907}, "sites": [["Ge", "4c", 0.25, 0, 0.2343], ["Ge", "4d", 0.7052, 0.25, 0.25], ["As", "8e", 0.0785, 0.5855, 0.8688], ["Se", "8e", 0.0716, 0.6566, 0.39]], "relaxed_in": "r²SCAN+rVV10", "starting_structure": "a measured one from the Crystallography Open Database"}, "ground_state": {"method": "r²SCAN+rVV10", "program": "our DFT code", "energy_above_hull_meV_per_atom": 0, "magnetic_order": "none"}, "notes_on_the_results": {"notes": ["Aligned by the mean electrostatic potential, HSE06's valence-band top lies 0.21 eV below r²SCAN+rVV10's, and its conduction-band bottom 0.25 eV above r²SCAN+rVV10's, whose gap is 1.81 eV with the supercell's settings. Unless it is said below, a deep level stays put while those edges move, so its depth changes by that edge's shift.", "With r²SCAN+rVV10, VASP also relaxed the states that are stable or nearly so in a larger supercell, of 96 atoms whose images lie 14.4 Å apart, and corrected them likewise. That changed their energies by −0.02 eV at 0 and +0.29 eV at −2. The results include those changes, while the structures and any other state's energy are the first cell's. Counting from the valence-band top, the first cell alone gave (0/−2) unsettled at 2.05 eV.", "At a charge of 0, it has 2 Ge at 2.23 to 2.26 Å, where Se had 2 Ge at 2.37 Å. At a charge of −2, it has 2 Ge at 2.25 Å, where Se had 2 Ge at 2.37 Å.", "These further numbers aren't settled. With a calculated band mass of 0.92 free-electron masses, a hydrogen-like model would bind the hole at a charge of −1 by roughly 0.46 eV, though it doesn't hold for so tight an orbit.", "At a charge of −2, but for the move of the conduction-band bottom to HSE06's, electrons are bound hardly more deeply than in the perfect crystal, if at all, and may lie on the host. So that charge isn't counted. Whether a charge more negative than 0 is stable isn't known, since that turns on an energy that this method can't give.", "These numbers aren't settled, and are only for information. With the Fermi level at the valence-band top, the formation energy came out at 4.40 eV at a charge of −2. Counted from the valence-band top, the runs put the level (0/−2) at 2.20 eV.", "With the Fermi level at the valence-band top, the formation energy is 1.06 eV at a charge of +2 and 2.08 eV at +1. By these runs those charges are never stable, and in a larger cell the defect may not keep them."]}, "run_times": {"this_property": ["Our DFT code, r²SCAN single point (24 atoms, 16 k-points): 13 s on 4 vCPUs (AMD EPYC).", "Our DFT code, r²SCAN single point (24 atoms, 72 k-points): 9 s on 16 vCPUs (AMD EPYC).", "Our DFT code, r²SCAN single point with band energies, 3 runs (24 atoms, 16 k-points): from 11 s (bands at 36 k-points) to 13 s (bands at 52 k-points) on 16 vCPUs (AMD EPYC), summing to 36 s.", "Our DFT code, r²SCAN single point with band energies (24 atoms, 32 k-points, bands at 4 k-points): 28 s on 4 vCPUs (AMD EPYC).", "Our DFT code, HSE06 single point with band energies (24 atoms, 20 k-points, bands at 10 k-points): 6.6 min on 32 vCPUs (AMD EPYC).", "Our DFT code, r²SCAN DFPT Γ-point phonons, permittivity and Born charges with their ground state (24 atoms, 36 k-points, further k-points of its own for the field's response): 2.3 min on 16 vCPUs (AMD EPYC).", "pydefect, finite-size charge corrections, 22 runs: 2 to 3 s each on 4 vCPUs, summing to 49 s.", "Its runs, timed or not, include those on the perfect crystal, and any on an element, but not those behind its hull of competing phases."]}}